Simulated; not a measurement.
{"formula": "Y5Co2Sn", "space_group": "I4/mcm", "property": "relaxed structure and formation energy", "method": {"name": "r²SCAN", "program": "dft", "known_error": "On magnetic metals in our tests, it missed measured formation enthalpies by 0.08 eV per atom and volumes by 2% on average. Its competing phases and elements may have used any of our builds. Put on one zero, their energies agreed within 0.13 meV per atom in nine of ten, but about one magnetic run in fifty ended in another state."}, "notes": ["A learned potential took the relaxation's first steps, and DFT finished it. No distortion of lower symmetry was looked for, except any that an order of spins or orbitals brings, so the crystal may be unstable against one.", "The values with spin–orbit coupling rest on a further run, with no atom moved and the spins started along c. All the others leave it out.", "The hull is built from a list of measured and predicted phases of these elements, in the same method. Most of those were relaxed by a learned potential and then loosely by DFT, which in a few left the potential's cell as it was.", "In our tests the cohesive energies of 22 transition metals missed by 0.4 eV per atom on average, and a compound carries its elements' errors in proportion.", "The states at the Fermi level are averaged over about 0.1 eV.", "A label such as Y1 counts that element's sites, in the structure's order.", "The formation energy is relative to hcp Y (ferromagnetic in r²SCAN, unlike the real metal; the moments lower that metal by about 40 meV per Y atom), ferromagnetic fcc Co (lower in r²SCAN than its usual form) and grey Sn.", "Our list of phases has no other structure of this formula, so none was compared.", "r²SCAN puts the magnetic metals Cr, Fe and Co too low in energy beside many of their compounds, so one that has been made can seem unstable, most of all where that element is among its competing phases. In our tests, the formation energies of CoSb, Co₂P, Zr₂Co, HfCo₂, FeGe, FeSi and Cr₃Si lay about 0.1 to 0.2 eV per atom above measured ones, but those of Pt's alloys with Cr or Fe (CrPt₃, FePt, FePt₃ and Fe₃Pt) lay about as far below. r²SCAN puts grey tin, the reference for Sn, about 0.1 eV per atom too far below white tin, the metal (against the real difference in Mehl et al., arXiv:2010.07168). So a metal's formation energy can be about 0.1 eV too high for each Sn atom, as our fit to measured intermetallics also finds, with a wide scatter. That changes its energy above the hull only where elemental Sn is a competing phase.", "r²SCAN can give a metal moments that are too large, or that the real one lacks, and can choose the wrong order."], "caution": "Some of these results are doubtful; see the notes after them.", "values": {"formation_energy_eV_per_atom": -0.313, "energy_above_hull_meV_per_atom": 41, "cohesive_energy_eV_per_atom": 4.48, "band_gap_eV": 0.0, "states_at_fermi_level_per_eV_per_atom": 0.46, "unenhanced_sommerfeld_coefficient_mJ_per_K2_per_mol_of_atoms": 1.09, "density_g_per_cm3": 5.59, "volume_Å3_per_atom": 25.31, "magnetic_order": "antiferromagnetic", "kind_of_order_is_decided_in_this_method": true, "net_moment_μB_per_formula_unit": 0.0, "formation_energy_with_spin_orbit_eV_per_atom": -0.314, "band_gap_with_spin_orbit_eV": 0.0, "states_at_fermi_level_with_spin_orbit_per_eV_per_atom": 0.47, "dimensions_of_bonding": 3, "is_polar": false, "nearest_neighbours_Å": {"Co–Co": 2.27, "Y–Co": 2.86, "Y–Sn": 3.25}, "neighbours": {"Y1": "4 Co at 3.10 Å, 8 Y at 3.41 Å and 2 Sn at 3.52 Å", "Y2": "3 Co (2 at 2.86 and 1 at 3.09 Å), 2 Sn at 3.25 Å and 4 Y (2 at 3.41, 1 at 3.60 and 1 at 3.67 Å)", "Co": "1 Co at 2.27 Å and 8 Y (4 at 2.86, 2 at 3.09 and 2 at 3.10 Å)", "Sn": "10 Y (8 at 3.25 and 2 at 3.52 Å)"}, "lowest_mixture_of_other_formulas": [{"formula": "Y12Co5Sn", "space_group": "Immm", "share_of_atoms": 0.562, "formation_energy_eV_per_atom": -0.206, "structure_is_by_analogy": true}, {"formula": "Y5Sn3", "space_group": "P6_3/mcm", "share_of_atoms": 0.25, "formation_energy_eV_per_atom": -0.866, "structure_is_from": "the Materials Project"}, {"formula": "YCo", "space_group": "R-3m", "share_of_atoms": 0.188, "formation_energy_eV_per_atom": -0.116, "structure_is_from": "the Materials Project"}], "energy_above_that_mixture_meV_per_atom": 41}, "structure": {"cell": {"a": 7.588, "c": 14.067}, "sites": [["Y", "4c", 0, 0, 0], ["Y", "16l", 0.1676, 0.6676, 0.1355], ["Co", "8h", 0.3944, 0.8944, 0], ["Sn", "4a", 0, 0, 0.25]], "relaxed_in": "r²SCAN", "before_relaxation": {"source": "a calculated one from the Alexandria database", "space_group": "I4/mcm", "cell": {"a": 7.507, "c": 14.122}, "sites": [["Y", "4c", 0, 0, 0], ["Y", "16l", 0.1685, 0.6685, 0.1339], ["Co", "8h", 0.3867, 0.8867, 0], ["Sn", "4a", 0, 0, 0.25]]}}, "notes_on_the_results": {"notes": ["In its magnetic order, a distortion strains the crystal by up to 0.5%, which is averaged out in the structure that is given."]}, "run_times": {"relaxation_and_ground_state": ["The learned potential PET-OMat, first guess at the structure, which DFT may not use (16 atoms): 7 s on 4 vCPUs (Intel Xeon).", "r²SCAN single point, 2 runs (16 atoms): 19 s (147 k-points, light settings) and 21 s (3×3×3 k-mesh, spin-polarised) on 4 vCPUs (Intel Xeon).", "r²SCAN single point, 13 runs (spin-polarised): from 11 s (16 atoms, 147 k-points, light settings) to 97 s (32 atoms, 128 k-points) on 16 vCPUs (AMD EPYC), summing to 8.3 min.", "r²SCAN relaxation, 2 runs (spin-polarised): 24 s (16 atoms, 5×5×5 k-mesh, 6 steps) and 2.4 min (32 atoms, 60 k-points, 5 steps) on 16 vCPUs (AMD EPYC).", "r²SCAN single point with band energies (32 atoms, 128 k-points, bands at 70 k-points, spin-polarised): 2.5 min on 16 vCPUs (AMD EPYC).", "r²SCAN single point with density of states (32 atoms, 36 k-points, 288-point k-mesh for the density of states, spin-polarised): 71 s on 16 vCPUs (AMD EPYC).", "r²SCAN+SOC single point with density of states (32 atoms, 36 k-points, 288-point k-mesh for the density of states): 4.1 min on 16 vCPUs (AMD EPYC).", "Together these used 5.1 vCPU-hours."]}}